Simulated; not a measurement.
{"formula": "La3Au2Zn2Si4", "space_group": "Immm", "property": "plasma frequency and Fermi velocity", "method": {"name": "r²SCAN", "program": "The DFT code and BoltzTraP2 26.3.1", "known_error": "In our tests on 28 metals, its plasma frequencies missed the measured ones by 13% in the median and were mostly too high, most of all in the magnets Fe and FeSn, at 1.7 and 2.6 times the measured."}, "notes": ["BoltzTraP2 interpolated the bands from 8385 irreducible k-points. The sums over the Fermi surface are at 300 K, without spin–orbit coupling. The plasma frequency is Drude's, unscreened. All electrons are taken to have one mean free path λ, which isn't calculated. Correlations that make electrons heavier are left out."], "structure": {"cell": {"a": 4.306, "b": 4.311, "c": 25.045}, "sites": [["La", "2a", 0, 0, 0], ["La", "4j", 0.5, 0, 0.3513], ["Au", "4j", 0.5, 0, 0.096], ["Zn", "4i", 0, 0, 0.2498], ["Si", "4i", 0, 0, 0.4522], ["Si", "4j", 0.5, 0, 0.1948]], "relaxed_in": "r²SCAN", "starting_structure": "a calculated one from the Open Quantum Materials Database"}, "values": {"plasma_frequency_eV": 2.89, "rms_fermi_velocity_1e5_m_per_s": 4.28, "resistivity_times_mean_free_path_1e-16_ohm_m2": 28.3, "lowest_plasma_frequency_eV": 1.93, "highest_plasma_frequency_eV": 3.38, "resistivity_times_mean_free_path_along_best_axis_1e-16_ohm_m2": 19.2, "resistivity_times_mean_free_path_along_worst_axis_1e-16_ohm_m2": 56.4}, "ground_state": {"method": "r²SCAN", "program": "dft", "energy_above_hull_meV_per_atom": 3, "magnetic_order": "none"}, "notes_on_the_results": {"notes": ["The plasma frequency is 3.38 eV along a, 3.14 along b and 1.93 along c, with a root mean square of 2.89. On their own k-mesh, these sums have 0.37 states per eV and atom at the Fermi level.", "The resistivity times λ is 19.2 × 10⁻¹⁶ Ω m² along a, 27.7 along b and 56.4 along c, with a harmonic mean of 28.3."]}, "run_times": {"this_property": ["r²SCAN single point with band energies, 15 runs (11 atoms, 200 k-points): from 12 s (bands at 75 k-points) to 66 s (bands at 2,096 k-points) on 16 vCPUs (AMD EPYC), summing to 8.2 min.", "BoltzTraP2, band interpolation and Boltzmann transport, 5 runs (11 atoms, 4 bands): from 4 s (75 irreducible k-points) to 69 s (3,049 irreducible k-points) on 4 vCPUs (AMD EPYC), summing to 92 s.", "BoltzTraP2, band interpolation and Boltzmann transport (11 atoms, 4 bands, 8,385 irreducible k-points): 4.8 min on 32 vCPUs (AMD EPYC).", "Together these used 4.8 vCPU-hours."]}}